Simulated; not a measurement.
{"formula": "Ga2AsP", "space_group": "I-42d", "property": "band gap", "method": {"name": "HSE06, without phonons or spin–orbit coupling, but for the values that name the coupling", "program": "dft", "known_error": "In our tests on 150 semiconductors to which it gave 1 to 4 eV, HSE06 missed the measured gap by 0.3 eV on average, and was up to about 1 eV too narrow in ionic ones."}, "notes": ["In our tests on 16 gaps under 4 eV, HSE06 with the coupling was 0.2 eV narrower than measured on average, and it can be 1 eV narrower in an ionic crystal."], "values": {"band_gap_eV": 2.06, "gap_type": "direct", "valence_top_at": "Γ", "conduction_bottom_at": "Γ", "least_direct_gap_eV": 2.06, "band_gap_with_spin_orbit_eV": 1.99}, "measured": ["Measured on Ga2AsP (alloy, F-43m): band gap 2.0 eV (300 K).", "Measured on GaP0.5As0.5 (alloy, F-43m): smallest direct gap 2.04 eV (polycrystal, 1e+17 carriers per cm³, 300 K, electroreflectance)."], "structure": {"cell": {"a": 5.558, "c": 11.105}, "sites": [["Ga", "8d", 0.2621, 0.25, 0.125], ["As", "4a", 0, 0, 0], ["P", "4b", 0, 0, 0.5]], "relaxed_in": "r²SCAN", "starting_structure": "a calculated one from the Alexandria database"}, "ground_state": {"method": "r²SCAN", "program": "dft", "energy_above_hull_meV_per_atom": 3, "band_gap_eV": 1.65, "magnetic_order": "none"}, "notes_on_the_results": {"notes": ["The gap with spin–orbit coupling is HSE06's, less the 0.07 eV that the coupling takes from the gap in r²SCAN on this structure.", "The remaining notes are on the crystal's structure and ground state.", "An estimate puts this formula's other structure higher. It rests on a stored DFT result in the DFT code's r²SCAN+rVV10, shifted by a fit to the scale of the DFT code's r²SCAN. Only the shift depends on a structure that a learned potential relaxed."]}, "run_times": {"this_property": ["HSE06 single point with band energies (8 atoms, 75 k-points, bands at 3 k-points): 50 s on 16 vCPUs (AMD EPYC).", "r²SCAN+SOC single point with band energies (8 atoms, 75 k-points, with a search for the band edges): 55 s on 16 vCPUs (AMD EPYC).", "Together these used 28 vCPU-minutes.", "Of these, the runs added for a study of the band edges with spin–orbit coupling used 15 vCPU-minutes."]}}